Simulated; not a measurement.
{"formula": "BaB2O4", "space_group": "R3c", "property": "Bader charges", "method": {"name": "r²SCAN, with Bader's analysis of the density", "program": "our DFT code", "known_error": "In our tests on over 100 crystals, our DFT code's and VASP's mean charges of an element differed by 0.01 e in the median, and by about 0.3 e at most, in perchlorates, where our DFT code's match a calculation with all the electrons."}, "notes": ["Sites are numbered by element in the order of the structure's list, and are given only where an element's atoms differ by 0.05 e or more.", "A Bader charge is not an oxidation state: in a salt it's usually smaller, and in an alloy it also counts how the atoms share the space.", "Our own script averages the atoms' charges, and gives any maximum of the density on a bond between two like atoms of a non-metal or metalloid to those atoms.", "The remaining notes are on the crystal's structure and ground state.", "A real form can lie above another if it is made at high pressure or temperature. DFT can also misrank two forms, as r²SCAN puts rutile above anatase, and hcp Co above bcc.", "The gap in r²SCAN is typically 20 to 30% too narrow, by our tests."], "structure": {"cell": {"a": 12.57, "c": 12.701}, "sites": [["Ba", "18b", 0.0032, 0.3601, 0], ["B", "18b", 0.1232, 0.0221, 0.1382], ["B", "18b", 0.1296, 0.0426, 0.8761], ["O", "18b", 0.0218, 0.1186, 0.6357], ["O", "18b", 0.0413, 0.1241, 0.3782], ["O", "18b", 0.1417, 0.4288, 0.8116], ["O", "18b", 0.1696, 0.4177, 0.5374]], "relaxed_in": "r²SCAN", "starting_structure": "a measured one from the Crystallography Open Database"}, "values": {"mean_charges_e": {"Ba": 1.68, "B": 2.41, "O": -1.62}, "charges_of_unlike_sites_e": {"O1": -1.65, "O2": -1.65, "O3": -1.6, "O4": -1.6}, "mean_basin_volumes_Å3": {"Ba": 25.5, "B": 1.6, "O": 17.0}}, "ground_state": {"method": "r²SCAN", "program": "our DFT code", "energy_above_hull_meV_per_atom": 8, "magnetic_order": "none"}, "notes_on_the_results": {"notes": ["The remaining notes are on the crystal's structure and ground state.", "The crystal lies 8 meV per atom above another structure of this formula, one from our own calculations in space group P2_1/c."]}, "run_times": {"this_property": ["Our DFT code, r²SCAN single point with Bader charges (42 atoms, 108 k-points): 23 s on 16 vCPUs (AMD EPYC)."]}}